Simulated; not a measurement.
{"formula": "Fr2NaMoCl6", "space_group": "Fm-3m", "property": "band gap", "method": {"name": "HSE06, without phonons or spin–orbit coupling", "program": "dft", "known_error": "In our one test on a magnet of a 4d or 5d metal HSE06's gap was about 2 eV wider than the measured one, and in 44 magnetic insulators of 3d metals it missed by 0.7 eV on average."}, "notes": ["Whether the gap is direct is judged in the zone of the magnetic cell, which is twice as large as the crystal's primitive cell and folds its bands.", "Excitations within a partly filled d shell can absorb light far below this gap.", "Spin–orbit coupling, which is left out, may change this gap.", "An atomic sphere holds only a third to three quarters of a 4d or 5d ion's spin.", "The remaining notes are on the crystal's structure and ground state.", "Nearly all the compounds of Fr from which the hull is built are copies of like elements' compounds, so a missing competing phase is likelier than usual.", "r²SCAN+U+rVV10 can choose the wrong magnetic order, or give one to a crystal that really has none."], "caution": "The crystal's structure or ground state is in some doubt; see the notes after the results.", "structure": {"cell": {"a": 10.448}, "sites": [["Fr", "8c", 0.25, 0.25, 0.25], ["Na", "4a", 0, 0, 0], ["Mo", "4b", 0.5, 0.5, 0.5], ["Cl", "24e", 0.2629, 0, 0]], "relaxed_in": "r²SCAN+U+rVV10 (U = 2.7 eV on Mo)", "starting_structure": "a guess, made by putting other elements into another crystal's structure, with its cell estimated from like compounds, by learned potentials and a fit to DFT's volumes"}, "values": {"band_gap_eV": 3.6, "gap_type": "direct", "least_direct_gap_eV": 3.6, "band_gap_with_spin_orbit_eV": null, "sizes_of_the_largest_moments_within_atomic_spheres_μB": {"Mo": 2.12}}, "ground_state": {"method": "r²SCAN+U+rVV10", "program": "dft", "energy_above_hull_meV_per_atom": 0, "band_gap_eV": 3.48, "band_gap_with_spin_orbit_eV": 3.48, "magnetic_order": "antiferromagnetic"}, "notes_on_the_results": {"notes": ["HSE06 with spin–orbit coupling isn't set up here for magnets. The change that the coupling makes in r²SCAN+U+rVV10 would leave a gap of 3.60 eV, but what it does to this partly filled shell there needn't hold in HSE06.", "The remaining notes are on the crystal's structure and ground state.", "The spins lie 7.4 Å or more apart and hardly couple, so they would be paramagnetic at all but the lowest temperatures.", "The gap in r²SCAN+U+rVV10 may be too narrow, but a U on Mo or W can also open a gap in a crystal that is really a metal."]}, "run_times": {"this_property": ["HSE06 single point with band energies (20 atoms, 8 k-points, bands at 2 k-points, spin-polarised): 24 s on 32 vCPUs (Intel Xeon).", "PBEsol+U single point (20 atoms, 4 k-points, spin-polarised): 20 s on 4 vCPUs (Intel Xeon).", "HSE06 single point (20 atoms, 8 k-points, spin-polarised): 12 s on 32 vCPUs (Intel Xeon).", "Together these used 21 vCPU-minutes."]}}